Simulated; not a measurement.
{"formula": "US2O9", "space_group": "P-1", "property": "infrared spectrum", "method": {"name": "r²SCAN, from the harmonic vibrations at Γ and the Born charges", "program": "dft", "known_error": "In our tests of r²SCAN on 200 measured infrared and Raman lines of 41 crystals, half of the frequencies were within 1.6% and nine in ten within 7%, soft ones worst, but no intensity was compared with a measurement."}, "notes": ["By symmetry, the optical modes are 36Ag, seen in Raman spectra alone; and 33Au, seen in infrared spectra alone.", "Only a few kinds of bond are examined in naming a mode's motion, so it may also stretch others.", "The lines are at their harmonic, transverse frequencies. Stability away from Γ wasn't calculated. Intensities are areas, averaged over directions and for a mole of the formula as it's written. A relative one has the largest as 100, and is null where symmetry forbids the line. Only the main shares of the kinetic energy are given.", "In our test on UO₂F₂, two programs' U–O stretches differed by 5 to 7%.", "The values leave out spin–orbit coupling.", "The remaining notes are on the crystal's structure and ground state.", "Where empty 5f levels set the gap, that in r²SCAN can be far narrower than a hybrid functional's, and we haven't tested it against measurement.", "With spin–orbit coupling a gap in r²SCAN is usually too narrow, so it needn't be nearer the real one than the gap without."], "structure": {"cell": {"a": 6.549, "b": 6.877, "c": 8.052, "alpha": 87.43, "beta": 78.79, "gamma": 75.14}, "sites": [["U", "2i", 0.2051, 0.1984, 0.2524], ["S", "2i", 0.0179, 0.7491, 0.1499], ["S", "2i", 0.3928, 0.259, 0.6448], ["O", "2i", 0.0208, 0.2873, 0.0157], ["O", "2i", 0.0312, 0.7942, 0.5998], ["O", "2i", 0.0992, 0.5651, 0.2374], ["O", "2i", 0.1429, 0.8951, 0.1457], ["O", "2i", 0.2083, 0.1381, 0.7381], ["O", "2i", 0.3323, 0.3173, 0.4812], ["O", "2i", 0.3826, 0.4198, 0.7528], ["O", "2i", 0.4157, 0.908, 0.3739], ["O", "2i", 0.4416, 0.1927, 0.1057]], "relaxed_in": "r²SCAN", "starting_structure": "a calculated one from the Materials Project"}, "values": {"infrared_active_lines": 33, "strongest_line_cm-1": 1188, "its_intensity_km_per_mol": 2557, "total_intensity_km_per_mol": 9005, "highest_polar_longitudinal_frequency_cm-1": 1407, "lines": [{"frequency_cm-1": 49, "symmetry": "Ag", "relative_intensity": null, "raman_active": true, "kinetic_energy": "U 70%, O 29%"}, {"frequency_cm-1": 58, "symmetry": "Ag", "relative_intensity": null, "raman_active": true, "kinetic_energy": "U 72%, O 21%"}, {"frequency_cm-1": 76, "symmetry": "Ag", "relative_intensity": null, "raman_active": true, "kinetic_energy": "O 62%, S 28%", "motion": "shifts S₂O₇ groups"}, {"frequency_cm-1": 81, "symmetry": "Ag", "relative_intensity": null, "raman_active": true, "kinetic_energy": "U 60%, O 29%"}, {"frequency_cm-1": 101, "symmetry": "Ag", "relative_intensity": null, "raman_active": true, "kinetic_energy": "O 83%, S 15%", "motion": "turns S₂O₇ groups"}, {"frequency_cm-1": 102, "symmetry": "Au", "relative_intensity": 0, "raman_active": false, "kinetic_energy": "O 61%, U 24%, S 15%"}, {"frequency_cm-1": 105, "symmetry": "Au", "relative_intensity": 0, "raman_active": false, "kinetic_energy": "O 71%, S 18%"}, {"frequency_cm-1": 108, "symmetry": "Au", "relative_intensity": 0, "raman_active": false, "kinetic_energy": "O 71%, U 15%"}, {"frequency_cm-1": 113, "symmetry": "Ag", "relative_intensity": null, "raman_active": true, "kinetic_energy": "O 77%, U 18%"}, {"frequency_cm-1": 124, "symmetry": "Au", "relative_intensity": 1, "raman_active": false, "kinetic_energy": "O 94%"}, {"frequency_cm-1": 132, "symmetry": "Ag", "relative_intensity": null, "raman_active": true, "kinetic_energy": "O 90%"}, {"frequency_cm-1": 143, "symmetry": "Au", "relative_intensity": 2, "raman_active": false, "kinetic_energy": "O 81%"}, {"frequency_cm-1": 153, "symmetry": "Ag", "relative_intensity": null, "raman_active": true, "kinetic_energy": "O 91%"}, {"frequency_cm-1": 160, "symmetry": "Ag", "relative_intensity": null, "raman_active": true, "kinetic_energy": "O 84%"}, {"frequency_cm-1": 162, "symmetry": "Au", "relative_intensity": 5, "raman_active": false, "kinetic_energy": "O 77%, U 16%"}, {"frequency_cm-1": 170, "symmetry": "Au", "relative_intensity": 2, "raman_active": false, "kinetic_energy": "O 78%, S 15%"}, {"frequency_cm-1": 175, "symmetry": "Au", "relative_intensity": 4, "raman_active": false, "kinetic_energy": "O 82%"}, {"frequency_cm-1": 177, "symmetry": "Ag", "relative_intensity": null, "raman_active": true, "kinetic_energy": "O 80%, S 15%"}, {"frequency_cm-1": 184, "symmetry": "Ag", "relative_intensity": null, "raman_active": true, "kinetic_energy": "O 78%, S 16%"}, {"frequency_cm-1": 191, "symmetry": "Au", "relative_intensity": 3, "raman_active": false, "kinetic_energy": "O 83%"}, {"frequency_cm-1": 203, "symmetry": "Ag", "relative_intensity": null, "raman_active": true, "kinetic_energy": "O 79%, S 19%"}, {"frequency_cm-1": 208, "symmetry": "Ag", "relative_intensity": null, "raman_active": true, "kinetic_energy": "O 85%"}, {"frequency_cm-1": 208, "symmetry": "Au", "relative_intensity": 3, "raman_active": false, "kinetic_energy": "O 89%", "motion": "bends S₂O₇ groups"}, {"frequency_cm-1": 211, "symmetry": "Au", "relative_intensity": 1, "raman_active": false, "kinetic_energy": "O 86%", "motion": "turns S₂O₇ groups"}, {"frequency_cm-1": 225, "symmetry": "Ag", "relative_intensity": null, "raman_active": true, "kinetic_energy": "O 81%"}, {"frequency_cm-1": 234, "symmetry": "Au", "relative_intensity": 4, "raman_active": false, "kinetic_energy": "O 89%"}, {"frequency_cm-1": 239, "symmetry": "Au", "relative_intensity": 4, "raman_active": false, "kinetic_energy": "O 91%"}, {"frequency_cm-1": 243, "symmetry": "Ag", "relative_intensity": null, "raman_active": true, "kinetic_energy": "O 89%"}, {"frequency_cm-1": 249, "symmetry": "Ag", "relative_intensity": null, "raman_active": true, "kinetic_energy": "O 91%"}, {"frequency_cm-1": 316, "symmetry": "Ag", "relative_intensity": null, "raman_active": true, "kinetic_energy": "O 89%", "motion": "bends S₂O₇ groups"}, {"frequency_cm-1": 323, "symmetry": "Au", "relative_intensity": 0, "raman_active": false, "kinetic_energy": "O 89%", "motion": "bends S₂O₇ groups"}, {"frequency_cm-1": 327, "symmetry": "Au", "relative_intensity": 1, "raman_active": false, "kinetic_energy": "O 88%", "motion": "bends S₂O₇ groups"}, {"frequency_cm-1": 330, "symmetry": "Ag", "relative_intensity": null, "raman_active": true, "kinetic_energy": "O 85%", "motion": "bends S₂O₇ groups"}, {"frequency_cm-1": 339, "symmetry": "Ag", "relative_intensity": null, "raman_active": true, "kinetic_energy": "O 91%", "motion": "bends S₂O₇ groups"}, {"frequency_cm-1": 339, "symmetry": "Au", "relative_intensity": 0, "raman_active": false, "kinetic_energy": "O 90%", "motion": "bends S₂O₇ groups"}, {"frequency_cm-1": 426, "symmetry": "Au", "relative_intensity": 0, "raman_active": false, "kinetic_energy": "O 99%", "motion": "bends S₂O₇ groups"}, {"frequency_cm-1": 426, "symmetry": "Ag", "relative_intensity": null, "raman_active": true, "kinetic_energy": "O 99%", "motion": "bends S₂O₇ groups"}, {"frequency_cm-1": 495, "symmetry": "Au", "relative_intensity": 2, "raman_active": false, "kinetic_energy": "O 90%", "motion": "bends S₂O₇ groups"}, {"frequency_cm-1": 506, "symmetry": "Ag", "relative_intensity": null, "raman_active": true, "kinetic_energy": "O 94%", "motion": "bends S₂O₇ groups"}, {"frequency_cm-1": 524, "symmetry": "Au", "relative_intensity": 16, "raman_active": false, "kinetic_energy": "O 65%, S 35%", "motion": "bends S₂O₇ groups"}, {"frequency_cm-1": 534, "symmetry": "Ag", "relative_intensity": null, "raman_active": true, "kinetic_energy": "O 70%, S 30%", "motion": "bends S₂O₇ groups"}, {"frequency_cm-1": 542, "symmetry": "Au", "relative_intensity": 17, "raman_active": false, "kinetic_energy": "O 65%, S 35%", "motion": "bends S₂O₇ groups"}, {"frequency_cm-1": 550, "symmetry": "Ag", "relative_intensity": null, "raman_active": true, "kinetic_energy": "O 73%, S 26%", "motion": "bends S₂O₇ groups"}, {"frequency_cm-1": 559, "symmetry": "Au", "relative_intensity": 2, "raman_active": false, "kinetic_energy": "O 73%, S 27%", "motion": "bends S₂O₇ groups"}, {"frequency_cm-1": 562, "symmetry": "Ag", "relative_intensity": null, "raman_active": true, "kinetic_energy": "O 69%, S 31%", "motion": "bends S₂O₇ groups"}, {"frequency_cm-1": 582, "symmetry": "Au", "relative_intensity": 3, "raman_active": false, "kinetic_energy": "O 75%, S 25%", "motion": "bends S₂O₇ groups"}, {"frequency_cm-1": 588, "symmetry": "Ag", "relative_intensity": null, "raman_active": true, "kinetic_energy": "O 74%, S 26%", "motion": "bends S₂O₇ groups"}, {"frequency_cm-1": 640, "symmetry": "Au", "relative_intensity": 0, "raman_active": false, "kinetic_energy": "O 72%, S 28%", "motion": "bends S₂O₇ groups"}, {"frequency_cm-1": 641, "symmetry": "Ag", "relative_intensity": null, "raman_active": true, "kinetic_energy": "O 69%, S 30%", "motion": "bends S₂O₇ groups"}, {"frequency_cm-1": 690, "symmetry": "Au", "relative_intensity": 16, "raman_active": false, "kinetic_energy": "O 82%, S 18%", "motion": "stretches S–O"}, {"frequency_cm-1": 700, "symmetry": "Ag", "relative_intensity": null, "raman_active": true, "kinetic_energy": "O 77%, S 22%", "motion": "stretches S–O"}, {"frequency_cm-1": 779, "symmetry": "Au", "relative_intensity": 23, "raman_active": false, "kinetic_energy": "O 66%, S 34%", "motion": "stretches S–O"}, {"frequency_cm-1": 786, "symmetry": "Ag", "relative_intensity": null, "raman_active": true, "kinetic_energy": "O 69%, S 31%", "motion": "stretches S–O"}, {"frequency_cm-1": 903, "symmetry": "Au", "relative_intensity": 0, "raman_active": false, "kinetic_energy": "O 99%", "motion": "stretches U–O"}, {"frequency_cm-1": 911, "symmetry": "Ag", "relative_intensity": null, "raman_active": true, "kinetic_energy": "O 100%", "motion": "stretches U–O"}, {"frequency_cm-1": 986, "symmetry": "Au", "relative_intensity": 25, "raman_active": false, "kinetic_energy": "O 88%", "motion": "stretches U–O"}, {"frequency_cm-1": 1005, "symmetry": "Ag", "relative_intensity": null, "raman_active": true, "kinetic_energy": "O 88%", "motion": "stretches U–O"}, {"frequency_cm-1": 1057, "symmetry": "Ag", "relative_intensity": null, "raman_active": true, "kinetic_energy": "O 97%", "motion": "stretches S–O symmetrically"}, {"frequency_cm-1": 1058, "symmetry": "Au", "relative_intensity": 10, "raman_active": false, "kinetic_energy": "O 97%", "motion": "stretches S–O symmetrically"}, {"frequency_cm-1": 1121, "symmetry": "Au", "relative_intensity": 2, "raman_active": false, "kinetic_energy": "O 85%", "motion": "stretches S–O symmetrically"}, {"frequency_cm-1": 1129, "symmetry": "Ag", "relative_intensity": null, "raman_active": true, "kinetic_energy": "O 87%", "motion": "stretches S–O symmetrically"}, {"frequency_cm-1": 1161, "symmetry": "Ag", "relative_intensity": null, "raman_active": true, "kinetic_energy": "O 56%, S 44%", "motion": "stretches S–O antisymmetrically"}, {"frequency_cm-1": 1188, "symmetry": "Au", "relative_intensity": 100, "raman_active": false, "kinetic_energy": "O 56%, S 44%", "motion": "stretches S–O antisymmetrically"}, {"frequency_cm-1": 1206, "symmetry": "Ag", "relative_intensity": null, "raman_active": true, "kinetic_energy": "O 56%, S 44%", "motion": "stretches S–O antisymmetrically"}, {"frequency_cm-1": 1226, "symmetry": "Au", "relative_intensity": 57, "raman_active": false, "kinetic_energy": "O 56%, S 44%", "motion": "stretches S–O antisymmetrically"}, {"frequency_cm-1": 1240, "symmetry": "Ag", "relative_intensity": null, "raman_active": true, "kinetic_energy": "O 55%, S 45%", "motion": "stretches S–O antisymmetrically"}, {"frequency_cm-1": 1276, "symmetry": "Au", "relative_intensity": 21, "raman_active": false, "kinetic_energy": "O 58%, S 42%", "motion": "stretches S–O antisymmetrically"}, {"frequency_cm-1": 1370, "symmetry": "Au", "relative_intensity": 24, "raman_active": false, "kinetic_energy": "O 56%, S 44%", "motion": "stretches S–O antisymmetrically"}, {"frequency_cm-1": 1375, "symmetry": "Ag", "relative_intensity": null, "raman_active": true, "kinetic_energy": "O 56%, S 44%", "motion": "stretches S–O antisymmetrically"}]}, "ground_state": {"method": "r²SCAN", "program": "dft", "energy_above_hull_meV_per_atom": 0, "magnetic_order": "none"}, "notes_on_the_results": {"notes": ["The Born charges, as means over directions and each element's atoms, are 5.29 for U, 4.08 for S and −1.49 for O. A line's dipole needn't follow from the mean Born charges, since their principal values run from 2.80 to 4.65 for S and from −3.42 to −0.54 for O."]}, "run_times": {"this_property": ["r²SCAN DFPT Γ-point phonons, permittivity and Born charges with their ground state (24 atoms, 48 k-points, 4×4×4 k-mesh for the field's response in a reduced basis): 52 min on 16 vCPUs (Intel Xeon)."]}}